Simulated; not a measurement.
{"formula": "Zn4SeS3", "space_group": "R3m", "property": "point defect", "of": {"defect": "Gd on Zn's site", "site": ["Zn", "3a", 0, 0, 0.748]}, "method": {"name": "HSE06 supercell at one k-point, with the atoms held where r²SCAN left them after a search in PBEsol, and corrected for its size, with the 4f electrons of Gd held in the core, as many as Gd³⁺ has", "program": "VASP 6.6.1, with our DFT code for the band gap and the permittivities, and pydefect 0.10.1 for the correction", "known_error": "This sort of defect wasn't checked systematically, but donors' levels deeper than 0.1 eV were 0.3 eV from measured ones on average, and anion vacancies' 0.5 eV; any level at which the 4f shell of Gd gains or loses an electron is missing, and so is any charge that needs one."}, "notes": ["The 4f electrons of Gd are held in the core, so any band edge, level or trapping that they would bring is left out.", "Only the nearest neighbours are listed, so longer bonds may be left out.", "The remaining notes are on the crystal's structure and ground state.", "The gap in r²SCAN is typically 20 to 30% too narrow, by our tests."], "caution": "Some of these results are doubtful; see the notes after them.", "structure": {"cell": {"a": 3.859, "c": 37.837}, "sites": [["Zn", "3a", 0, 0, 0], ["Zn", "3a", 0, 0, 0.2445], ["Zn", "3a", 0, 0, 0.4963], ["Zn", "3a", 0, 0, 0.748], ["Se", "3a", 0, 0, 0.3092], ["S", "3a", 0, 0, 0.0615], ["S", "3a", 0, 0, 0.558], ["S", "3a", 0, 0, 0.8097]], "relaxed_in": "r²SCAN", "starting_structure": "a calculated one from the Alexandria database"}, "values": {"host_band_gap_eV": 2.72, "stable_charges": [1, 0], "transition_levels": [{"charges": "+1/0", "above_valence_band_eV": 2.69, "below_conduction_band_eV": 0.03, "kind": "shallow donor"}]}, "ground_state": {"method": "r²SCAN", "program": "our DFT code", "energy_above_hull_meV_per_atom": 10, "magnetic_order": "none"}, "notes_on_the_results": {"notes": ["Charges from +1 to −1 were calculated, in a supercell of 56 atoms whose images lie 10.2 Å apart. There, at one mean-value k-point, away from Γ, VASP relaxed eleven defect structures with PBEsol, and then, with r²SCAN, the best at each charge that the defect held. A relaxation stops, often at its first step in the second functional, once it is predicted to gain under 4 meV more in the first or 8 meV in the second, and that gain is counted. One that runs out of steps may have up to 50 meV left. The size correction (after Kumagai and Oba) uses a static permittivity of 8.8. Of three sites it is on the one that is lowest at a charge of +1, by 0.02 and 0.43 eV in PBEsol. Its other charges were started only there, and on another site its levels may differ. Of the four sites that Zn has, only three were calculated.", "VASP then ran HSE06 on three of the defect's structures and on the perfect cell, with the atoms held. Those are the states that were stable in r²SCAN or might become so, and the hybrid hasn't tested any other charge. The valence-band top is the perfect cell's highest level, moved by r²SCAN's step from its k-point to the true top, and the gap of 2.7 eV is HSE06's by our DFT code.", "As the Fermi level rises through the gap, the defect's charge goes from +1 to 0. (+1/0) is shallow: no deeper state of its electron was found, and a hydrogen-like model with a calculated band mass of 0.19 free-electron masses binds it by roughly 0.033 eV. No negative state was found to be stable in the gap (though the crossing (+1/−1) lies only 0.20 eV inside the conduction band).", "Counting from the valence-band top, the study from r²SCAN's energies, in the same gap, has (+1/0) shallow, about 0.033 eV from the conduction-band bottom by a hydrogen-like model.", "At a charge of +1, it has 4 S at 2.60 Å, where Zn had 4 S at 2.35 Å.", "A shallow level's depth isn't the hybrid's own, since the model takes its mass and permittivity from the study in r²SCAN. HSE06 often makes so wide a gap too narrow, by a few tenths of an eV or, in the widest, by over 2 eV, so levels may lie further from one edge or both than is given, and one just inside the true gap may be missed."]}, "run_times": {"this_property": ["Our DFT code, r²SCAN single point (8 atoms, 100 k-points): 6 s on 4 vCPUs (AMD EPYC).", "Our DFT code, HSE06 single point (8 atoms, 100 k-points): 10 min on 16 vCPUs (AMD EPYC).", "Our DFT code, r²SCAN single point with band energies (8 atoms, 128 k-points, bands at 4 k-points): 7 s on 4 vCPUs (Intel Xeon 6975P-C).", "Our DFT code, r²SCAN DFPT Γ-point phonons, permittivity and Born charges with their ground state (8 atoms, 98 k-points, 392-point k-mesh for the density and further k-points of its own for the field's response): 34 s on 16 vCPUs (AMD EPYC).", "pydefect, finite-size charge corrections, 20 runs: 2 to 5 s each on 4 vCPUs, summing to 63 s.", "Its runs, timed or not, include those on the perfect crystal, and the semilocal search for the defect's structures."]}}